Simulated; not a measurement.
{"formula": "Cs3Ho3NpS8", "space_group": "R-3m", "property": "magnetic ground state among collinear orders", "method": {"name": "r²SCAN+rVV10", "program": "our DFT code", "known_error": "On compounds of Ce, Yb and the actinides in our tests, it told rightly whether a magnet has a net moment or is an antiferromagnet in 29 of 41, and gave moments to 30 of 43 that have no magnetic order."}, "notes": ["The moments are spins alone, and a site's is that within a sphere whose radius is about 0.4 of its atom's shortest bond.", "Ho is calculated as trivalent, with its 4f electrons held in the core, so their moment and levels are left out. Its PAW file is pslibrary's, regenerated with an added f projector that was set by agreement with VASP.", "A partly filled 5f shell has several states in r²SCAN, and a calculation can end in one that is up to 0.1 eV per atom above the lowest, with another gap and another ranking of the magnetic orders.", "The moments on neptunium are the spins alone, without the orbital moment, which opposes the spin and is usually as large or larger. The real moments on neptunium, and their order, may be quite different, or they may vanish.", "r²SCAN puts the filled 5f levels of neptunium too high and the empty ones too low, so the real gap may be much wider than r²SCAN's."], "caution": "Some of these results are doubtful; see the notes after them.", "values": {"magnetic_order_without_4f_moments": "ferromagnetic", "kind_of_order_is_decided_in_this_method": false, "net_moment_without_4f_moments_μB_per_formula_unit": 3.0, "magnetisation_without_4f_moments_T": 0.078, "site_moments_without_4f_moments_μB": {"Np": 2.94}, "list_of_orders_from_another_structure_or_filling": [{"order": "spins opposed in 2/3 of the Np–Np pairs at 7.99 Å and 1/3 at 9.35 Å", "energy_meV_per_magnetic_atom": -171}, {"order": "spins opposed in 2/3 of the Np–Np pairs at 7.99 Å and 2/3 at 9.35 Å", "energy_meV_per_magnetic_atom": -171}, {"order": "spins opposed in none of the Np–Np pairs at 7.99 Å and all at 9.35 Å", "energy_meV_per_magnetic_atom": -169}, {"order": "parallel spins", "energy_meV_per_magnetic_atom": 0}]}, "structure": {"cell": {"a": 7.999, "c": 24.388}, "sites": [["Cs", "9d", 0.5, 0, 0.5], ["Ho", "9e", 0.5, 0, 0], ["Np", "3a", 0, 0, 0], ["S", "6c", 0, 0, 0.2735], ["S", "18h", 0.1651, 0.8349, 0.0596]], "relaxed_in": "r²SCAN+rVV10", "starting_structure": "a calculated one from the Alexandria database"}, "ground_state": {"method": "r²SCAN+rVV10", "program": "our DFT code", "energy_above_hull_meV_per_atom": 0}, "notes_on_the_results": {"notes": ["By their coarse meshes of k-points, the list's energies can be several meV off.", "The runs in the list of orders had another structure, spin state or filling of the orbitals than the ground state, so their energies don't measure the coupling of its spins.", "This is the lowest state found from six collinear starts. The list's distances and energies, per Np, are from rougher runs with fewer k-points, on the structure relaxed from parallel spins. With the two compared states relaxed and with the full k-points, the best other state lies 226 meV per Np higher. In the list, the state at 0 is a metal.", "The list's differences are far larger than the final runs', so its states probably have other fillings of the orbitals, and those differences aren't couplings of the spins.", "Its bands and formation energy have no values with spin–orbit coupling, since VASP, which has to add it for this crystal, doesn't find our DFT code's gap, or its lack of one.", "Its orders lie further apart than couplings of spins could put them, mostly by their fillings of the 5f orbitals, so the order is in doubt."]}}